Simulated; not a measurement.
{"material": "amorphous Al₀.₆Ti₀.₄O₁.₇ on InGaAs₂", "family": "amorphous insulators on silicon, germanium and other cubic channels", "design": {"channel": "InGaAs2", "host": "Al", "guest": "Ti", "share": 0.4, "nitrogen": 0}, "what": "one cell of amorphous Al₀.₆Ti₀.₄O₁.₇", "formula": "Al26Ti17O73", "method": "Quenched from the melt with the learned potential PET-MAD, which also gave the vibrations, and relaxed with its cell in r²SCAN (our DFT code). The gap with vibrations is from one snapshot, so its difference from the gap at rest is noisy. A gap is at Γ. It passes over one filled level for every 20 anions, and up to as many empty ones that are spread over fewer than ten atoms. The optical permittivity is from r²SCAN in VASP.", "check_against_measurements": {"summary": "This method failed its check, against internal photoemission from one group on 12 channels and photoemission from seven groups on silicon. Between channels, a change in the insulator's conduction edge over the channel's valence edge was 0.68 eV off (root mean square), where 0.5 was allowed and predicting no change gives 0.70. A change of insulator was 0.69 eV off for electrons, against 0.64, and 0.87 for holes, against 0.92. Without silica, both were about twice as far off as predicting no change. Against internal photoemission, the conduction edges of insulators other than silica lay 0.5 eV too low on silicon, on average, and 0.5 eV too high on germanium. Barriers for holes were 0.7 eV too high on average, and Al₂O₃'s and HfO₂'s on silicon 0.9 to 2.3 eV too high. Nine of the alloy channels weren't compared, SiGe among them. The channel's gap, which the barrier for electrons subtracts, is unchecked, as are the density, the permittivity and the bonds.", "properties": {}}, "caveats": ["By our own rule, a cell is partly crystallised if its cations' strongest Bragg peak is over half a perfect crystal's. Glassy ones have 0.15 to 0.4 of it, and some lie between.", "The hybrid's gaps of these glasses can miss those of real films by about 2 eV either way. Silica's is 9.9 eV against a measured 8.9 (Afanas'ev and Stesmans, 2000)."], "quench_ps": 14.1, "partly_crystallised": false, "density_g_cm3": 3.106, "optical_permittivity_zz": 3.375, "gap_ev": {"r2scan": 3.431, "hse06": 4.732, "dielectric_dependent_pbe0": 5.95, "dielectric_dependent_pbe0_with_vibrations": 5.627}, "cations": {"Al": {"anions_around": 4.5, "median_bond_angstrom": 1.796}, "Ti": {"anions_around": 5.294, "median_bond_angstrom": 1.927}}, "largest_force_left_ev_angstrom": 0.017, "structure_from_learned_potential": {"lattice_angstrom": [[11.317, 0.0, 0.0], [0.0, 11.317, 0.0], [0.0, 0.0, 11.317]], "sites_fractional": [["O", 0.1983, 0.7243, 0.8209], ["Al", 0.6053, 0.9244, 0.5563], ["O", 0.214, 0.5514, 0.1048], ["O", 0.9097, 0.4454, 0.7256], ["Al", 0.8072, 0.4653, 0.6096], ["O", 0.4474, 0.5926, 0.245], ["Ti", 0.0584, 0.9612, 0.0913], ["Ti", 0.3657, 0.8613, 0.0964], ["Ti", 0.5747, 0.8038, 0.8495], ["O", 0.9475, 0.1988, 0.3848], ["O", 0.0646, 0.2584, 0.8096], ["Al", 0.0676, 0.7752, 0.8862], ["O", 0.1689, 0.1739, 0.4202], ["Ti", 0.5522, 0.0629, 0.0059], ["O", 0.6546, 0.0832, 0.8871], ["Ti", 0.49, 0.2869, 0.127], ["Al", 0.4343, 0.9041, 0.3735], ["Al", 0.5201, 0.2686, 0.3849], ["O", 0.4155, 0.1495, 0.044], ["Ti", 0.1055, 0.701, 0.198], ["O", 0.3688, 0.2445, 0.4227], ["O", 0.8535, 0.9975, 0.709], ["O", 0.6264, 0.5016, 0.4387], ["O", 0.7006, 0.8382, 0.9527], ["O", 0.0262, 0.0587, 0.2327], ["Ti", 0.6422, 0.0699, 0.2898], ["O", 0.1006, 0.0815, 0.6478], ["O", 0.7906, 0.9583, 0.2996], ["Ti", 0.9569, 0.9466, 0.3412], ["O", 0.478, 0.9207, 0.9687], ["O", 0.6312, 0.3946, 0.8909], ["Ti", 0.9361, 0.5207, 0.88], ["O", 0.069, 0.298, 0.5669], ["O", 0.0185, 0.783, 0.6198], ["O", 0.4975, 0.1535, 0.2633], ["O", 0.071, 0.7913, 0.0374], ["O", 0.3907, 0.7068, 0.0092], ["Al", 0.663, 0.6583, 0.493], ["Ti", 0.2465, 0.1258, 0.0053], ["O", 0.2659, 0.7573, 0.1805], ["O", 0.5553, 0.3074, 0.5351], ["Al", 0.6791, 0.233, 0.5948], ["Al", 0.2406, 0.2881, 0.5117], ["O", 0.7936, 0.7637, 0.1755], ["Al", 0.9799, 0.439, 0.2302], ["Al", 0.302, 0.1316, 0.3359], ["Ti", 0.2477, 0.4419, 0.9917], ["O", 0.4562, 0.8545, 0.5252], ["O", 0.0551, 0.8527, 0.241], ["O", 0.8479, 0.4139, 0.301], ["O", 0.9942, 0.6559, 0.8144], ["Al", 0.8249, 0.2932, 0.3864], ["O", 0.0601, 0.4483, 0.9511], ["O", 0.6884, 0.5397, 0.155], ["Al", 0.0301, 0.2783, 0.9724], ["Al", 0.94, 0.6945, 0.5146], ["O", 0.451, 0.4619, 0.6974], ["O", 0.9076, 0.7825, 0.392], ["O", 0.6536, 0.6905, 0.3379], ["O", 0.7049, 0.8169, 0.5023], ["Al", 0.4148, 0.7334, 0.615], ["Al", 0.0435, 0.3678, 0.7006], ["O", 0.6226, 0.2327, 0.0544], ["Al", 0.7587, 0.8039, 0.342], ["Al", 0.5784, 0.5011, 0.7955], ["O", 0.6503, 0.0756, 0.5931], ["O", 0.0123, 0.3086, 0.1403], ["O", 0.8329, 0.5851, 0.9734], ["O", 0.2026, 0.2874, 0.9877], ["O", 0.0755, 0.1117, 0.0137], ["O", 0.5282, 0.636, 0.5736], ["Ti", 0.1284, 0.6524, 0.6737], ["O", 0.6685, 0.4722, 0.6721], ["Al", 0.8177, 0.6154, 0.1234], ["Al", 0.0402, 0.15, 0.5091], ["O", 0.2641, 0.4445, 0.5154], ["O", 0.9665, 0.5862, 0.1768], ["O", 0.596, 0.6475, 0.8426], ["O", 0.9883, 0.9956, 0.4866], ["O", 0.3118, 0.9871, 0.3683], ["Al", 0.2973, 0.4385, 0.6854], ["O", 0.1501, 0.6306, 0.3296], ["Al", 0.71, 0.0467, 0.7404], ["Al", 0.1475, 0.5103, 0.4288], ["O", 0.9018, 0.9608, 0.0465], ["Al", 0.3365, 0.6752, 0.8654], ["O", 0.3959, 0.3983, 0.061], ["Al", 0.1805, 0.1713, 0.7483], ["O", 0.2401, 0.9677, 0.0748], ["O", 0.6498, 0.0099, 0.1296], ["O", 0.7993, 0.3245, 0.5379], ["O", 0.0971, 0.3976, 0.329], ["Ti", 0.0808, 0.2199, 0.2611], ["O", 0.6919, 0.2044, 0.3674], ["O", 0.5335, 0.3703, 0.266], ["Ti", 0.9971, 0.9474, 0.6785], ["O", 0.4594, 0.8722, 0.2199], ["O", 0.8113, 0.6088, 0.5439], ["O", 0.0472, 0.5804, 0.5298], ["O", 0.0443, 0.9126, 0.823], ["Ti", 0.7186, 0.2667, 0.9053], ["O", 0.6213, 0.8995, 0.7231], ["O", 0.7268, 0.2175, 0.7427], ["Al", 0.5468, 0.4671, 0.5692], ["O", 0.3151, 0.5175, 0.8624], ["O", 0.264, 0.097, 0.8538], ["Al", 0.3454, 0.6266, 0.1417], ["O", 0.422, 0.7641, 0.7688], ["O", 0.2733, 0.277, 0.671], ["O", 0.5741, 0.9787, 0.3976], ["Ti", 0.7664, 0.894, 0.0831], ["O", 0.1479, 0.4873, 0.7135], ["O", 0.2703, 0.6726, 0.6063], ["Ti", 0.5923, 0.539, 0.2763], ["O", 0.8683, 0.301, 0.9437], ["O", 0.231, 0.186, 0.2056]]}, "structure_after_r2scan": {"lattice_angstrom": [[11.287, 0.061, -0.056], [0.061, 11.125, -0.082], [-0.056, -0.082, 11.426]], "sites_fractional": [["O", 0.1978, 0.7218, 0.8208], ["Al", 0.604, 0.9285, 0.555], ["O", 0.2034, 0.5547, 0.0994], ["O", 0.9089, 0.4455, 0.726], ["Al", 0.8078, 0.466, 0.6093], ["O", 0.4497, 0.5973, 0.2487], ["Ti", 0.0616, 0.9556, 0.0943], ["Ti", 0.3687, 0.8477, 0.1012], ["Ti", 0.5757, 0.8083, 0.848], ["O", 0.9474, 0.1947, 0.3853], ["O", 0.0677, 0.2578, 0.8116], ["Al", 0.0689, 0.7785, 0.8855], ["O", 0.1714, 0.1706, 0.4204], ["Ti", 0.547, 0.0648, 0.0058], ["O", 0.6479, 0.0878, 0.8871], ["Ti", 0.4847, 0.2986, 0.1259], ["Al", 0.4372, 0.8996, 0.3702], ["Al", 0.5207, 0.2677, 0.3855], ["O", 0.4131, 0.161, 0.041], ["Ti", 0.1134, 0.6923, 0.1967], ["O", 0.3718, 0.2388, 0.4266], ["O", 0.8516, 1.0, 0.7089], ["O", 0.6275, 0.5024, 0.4394], ["O", 0.7049, 0.843, 0.9476], ["O", 0.0313, 0.0568, 0.2334], ["Ti", 0.6388, 0.0695, 0.2864], ["O", 0.1033, 0.0791, 0.6471], ["O", 0.7905, 0.9625, 0.3001], ["Ti", 0.959, 0.9474, 0.3395], ["O", 0.4783, 0.9193, 0.9696], ["O", 0.6283, 0.3981, 0.8922], ["Ti", 0.9318, 0.5272, 0.8775], ["O", 0.0698, 0.2963, 0.5688], ["O", 0.0173, 0.7837, 0.6201], ["O", 0.4921, 0.1526, 0.2595], ["O", 0.0747, 0.79, 0.0356], ["O", 0.3936, 0.6948, 0.0065], ["Al", 0.6638, 0.6615, 0.4924], ["Ti", 0.2468, 0.1197, 0.0058], ["O", 0.2737, 0.7449, 0.1788], ["O", 0.5549, 0.3101, 0.5346], ["Al", 0.6777, 0.2378, 0.6001], ["Al", 0.2446, 0.2832, 0.5157], ["O", 0.7899, 0.7651, 0.1747], ["Al", 0.9756, 0.4377, 0.2341], ["Al", 0.3066, 0.1287, 0.3332], ["Ti", 0.2309, 0.4455, 0.9829], ["O", 0.4555, 0.8584, 0.5241], ["O", 0.0566, 0.8481, 0.2387], ["O", 0.8457, 0.4132, 0.3058], ["O", 0.9899, 0.6614, 0.814], ["Al", 0.8235, 0.2907, 0.3888], ["O", 0.0563, 0.4488, 0.9478], ["O", 0.687, 0.5366, 0.1542], ["Al", 0.0279, 0.2734, 0.9746], ["Al", 0.9388, 0.6961, 0.5128], ["O", 0.4522, 0.4666, 0.6959], ["O", 0.9079, 0.7816, 0.3894], ["O", 0.6555, 0.6923, 0.3387], ["O", 0.7068, 0.8211, 0.5019], ["Al", 0.4142, 0.7384, 0.6152], ["Al", 0.0434, 0.3663, 0.7021], ["O", 0.6185, 0.2417, 0.0583], ["Al", 0.7587, 0.8074, 0.3417], ["Al", 0.5799, 0.5024, 0.7931], ["O", 0.6478, 0.0797, 0.5945], ["O", 0.0121, 0.3086, 0.1413], ["O", 0.8291, 0.5888, 0.9731], ["O", 0.2049, 0.2879, 0.9923], ["O", 0.0775, 0.1107, 0.0146], ["O", 0.5297, 0.6407, 0.5732], ["Ti", 0.1283, 0.6543, 0.6718], ["O", 0.6694, 0.4709, 0.6716], ["Al", 0.8151, 0.6142, 0.1234], ["Al", 0.0425, 0.1477, 0.508], ["O", 0.2649, 0.442, 0.5182], ["O", 0.9643, 0.5838, 0.1768], ["O", 0.5993, 0.6504, 0.8409], ["O", 0.9916, 0.9914, 0.4858], ["O", 0.3114, 0.9799, 0.3574], ["Al", 0.2988, 0.4378, 0.6912], ["O", 0.1537, 0.6265, 0.3303], ["Al", 0.7067, 0.0492, 0.7412], ["Al", 0.1489, 0.508, 0.4308], ["O", 0.9038, 0.9612, 0.0503], ["Al", 0.3385, 0.6732, 0.8626], ["O", 0.3914, 0.43, 0.073], ["Al", 0.1835, 0.1676, 0.7503], ["O", 0.2448, 0.9637, 0.077], ["O", 0.6496, 0.0133, 0.1263], ["O", 0.7996, 0.3214, 0.5396], ["O", 0.0947, 0.3951, 0.3312], ["Ti", 0.0833, 0.2199, 0.2624], ["O", 0.6878, 0.2068, 0.3633], ["O", 0.5274, 0.3715, 0.2684], ["Ti", 0.9966, 0.9494, 0.6799], ["O", 0.4699, 0.8649, 0.2191], ["O", 0.8116, 0.6103, 0.5454], ["O", 0.0469, 0.5801, 0.5282], ["O", 0.0468, 0.9173, 0.823], ["Ti", 0.7149, 0.2667, 0.9092], ["O", 0.6187, 0.9029, 0.7213], ["O", 0.7252, 0.2205, 0.7464], ["Al", 0.5462, 0.4714, 0.568], ["O", 0.3123, 0.5116, 0.8569], ["O", 0.2661, 0.0912, 0.8551], ["Al", 0.3562, 0.5963, 0.1298], ["O", 0.4208, 0.7656, 0.7688], ["O", 0.2762, 0.2739, 0.6748], ["O", 0.5732, 0.9811, 0.3971], ["Ti", 0.7669, 0.8954, 0.081], ["O", 0.1466, 0.4878, 0.7121], ["O", 0.2694, 0.6764, 0.6066], ["Ti", 0.5943, 0.5404, 0.2781], ["O", 0.8667, 0.2928, 0.9472], ["O", 0.2326, 0.1878, 0.2078]]}, "run_times": ["r²SCAN and HSE06 on the channel's crystal in our DFT code (8 atoms): 279 s on 16 vCPUs (AMD EPYC).", "melt, quench and vibrations of the glass with PET-MAD, 6 runs (116 atoms): 2,642 to 3,675 s each on 4 vCPUs (AMD EPYC).", "r²SCAN relaxation of the glass in our DFT code, 6 runs (116 atoms): 158 to 396 s each on 16 vCPUs (AMD EPYC, Intel Xeon).", "levels of the glass in our DFT code, once with HSE06 and twice with dielectric-dependent PBE0, 6 runs (116 atoms): 231 to 496 s each on 16 vCPUs (AMD EPYC, Intel Xeon).", "melt and quench of the insulator on the channel with PET-MAD, 10 runs (262 atoms): 639 to 1,589 s each on 16 vCPUs (AMD EPYC, Intel Xeon).", "r²SCAN relaxation of the stack in our DFT code, 10 runs (262 atoms): 329 to 545 s each on 16 vCPUs (AMD EPYC)."]}